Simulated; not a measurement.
{"formula": "Ni4Pt4Cu", "space_group": "I4/mmm", "property": "magnetic ground state among collinear orders", "method": {"name": "r²SCAN", "program": "dft", "known_error": "On metals of V to Ni other than oxides and halides in our tests, it told rightly whether a magnet has a net moment or is an antiferromagnet in 82 of 96, made strong magnets' net moments 14% too large on average, and gave moments to 13 of 22 that have no magnetic order. Its competing phases and elements may have used any of our builds. Put on one zero, their energies agreed within 0.13 meV per atom in nine of ten, but about one magnetic run in fifty ended in another state."}, "notes": ["The moments are spins alone, and a site's is that within a sphere whose radius is about 0.4 of its atom's shortest bond.", "The values with spin–orbit coupling rest on a further run, with no atom moved and the spins started along c. All the others leave it out.", "Moments that are too large can reverse the polarisation's sign, as they do in iron.", "In our tests r²SCAN made most magnetic metals' net moments too large, a few by over half. A weak moment can be several times too large, and even a large one may not be real."], "caution": "Some of these results are doubtful; see the notes after them.", "structure": {"cell": {"a": 7.97, "c": 3.706}, "sites": [["Ni", "8i", 0.3433, 0, 0], ["Pt", "8h", 0.3323, 0.3323, 0], ["Cu", "2a", 0, 0, 0]], "relaxed_in": "r²SCAN", "starting_structure": "a calculated one from the Alexandria database"}, "values": {"magnetic_order": "ferromagnetic", "kind_of_order_is_decided_in_this_method": true, "net_moment_μB_per_formula_unit": 4.91, "magnetisation_T": 0.49, "site_moments_μB": {"Ni": 0.94, "Pt": 0.35, "Cu": 0.09}, "spin_polarisation_at_fermi_level_percent": -66, "with_spin_orbit": {"sizes_of_spin_moments_μB": {"Ni": 0.93, "Pt": 0.34}, "net_spin_moment_μB_per_formula_unit": 4.84}, "without_it_on_the_same_k_points": {"sizes_of_spin_moments_μB": {"Ni": 0.97, "Pt": 0.37}, "net_spin_moment_μB_per_formula_unit": 5.14}, "list_of_orders": [{"order": "parallel spins", "energy_meV_per_magnetic_atom": 0}, {"order": "spins opposed in none of the Ni–Ni pairs at 2.50 Å, none at 2.56 Å, all of the Pt–Pt pairs at 3.78 Å and half of the Ni–Ni pairs at 3.87 Å (0.2 μB on only half of the Pt)", "energy_meV_per_magnetic_atom": 13.4}, {"order": "spins opposed in none of the Ni–Ni pairs at 2.50 Å, none at 2.56 Å and all at 3.87 Å (no moment on Pt)", "energy_meV_per_magnetic_atom": 21}, {"order": "spins opposed in all of the Ni–Ni pairs at 2.50 Å, half at 2.56 Å and half at 3.87 Å (no moment on Pt)", "energy_meV_per_magnetic_atom": 96}]}, "ground_state": {"method": "r²SCAN", "program": "dft", "energy_above_hull_meV_per_atom": 79}, "notes_on_the_results": {"notes": ["By their coarse meshes of k-points, the list's energies can be several meV off.", "The polarisation is averaged over about 0.1 eV, and is negative since it favours the minority spin.", "This is the lowest state found from 12 collinear starts. The list's distances and energies, per Ni, are from rougher runs with fewer k-points, on the structure relaxed from parallel spins. With the two compared states relaxed and with the full k-points, the best other state lies 11.6 meV per Ni higher. The list leaves out further states, from +76 up."]}}